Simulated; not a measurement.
{"formula": "La2Rh3Ir", "space_group": "R-3m", "property": "optical response and colour of a metal", "method": {"name": "r²SCAN", "program": "dft", "known_error": "In our tests on 21 metals, its reflectance near 633 nm missed the measured one by 4 percentage points in the median, but by 19 to 28 in copper, TiN and AuAl₂, and in an earlier test by 38 in VN."}, "notes": ["The spectrum is that of independent particles, without local fields or spin–orbit coupling. The free electrons' damping isn't calculated, but taken as 0.1 eV. The transitions between bands are smeared by 0.1 eV, and their lifetimes, which would smooth peaks and dips, are left out.", "A reflectance is a flat surface's at normal incidence, and the colour is that of its mirror reflection in daylight. They and ε are means over polarisations. The film is free-standing and has that mean ε, and the sunlight is AM1.5G. The sphere is far smaller than the wavelength, and a value for a range is a mean over photon energy. The dip is the lowest clear local minimum from 390 to 750 nm, and its place is only rough.", "r²SCAN misplaces the f levels of La, so the transitions from or to them are unreliable.", "The lowest plasmon is taken as the first energy at which ε₁ rises through zero with an ε₂ under 2, or under 5 if that zero is sharp. The strongest peak of energy loss can lie far higher. Over 8 eV ε₁ often grazes zero, so the plasmon can be many eV wide, and another zero could have counted. Its energy hasn't been tested against measurement."], "structure": {"cell": {"a": 5.419, "c": 13.277}, "sites": [["La", "6c", 0, 0, 0.3748], ["Rh", "9d", 0.5, 0, 0.5], ["Ir", "3a", 0, 0, 0]], "relaxed_in": "r²SCAN", "starting_structure": "a calculated one from the Alexandria database"}, "values": {"unscreened_plasma_energy_of_free_electrons_eV": 3.41, "polarisation_of_plasmon_and_onset": "none, as they are those of the mean ε", "lowest_plasmon_eV": 10.42, "interband_onset_eV": null, "reflectance_percent": {"450 nm": 52, "550 nm": 60, "633 nm": 67, "650 nm": 68}, "permittivity_at_633_nm": {"ε1": -11, "ε2": 26}, "dip_in_reflectance": {"wavelength_nm": 480, "reflectance_percent": 51}, "interband_ε2": {"0.5 eV": 68, "0.75 eV": 62, "1 eV": 53, "1.25 eV": 55, "1.5 eV": 47, "2 eV": 25, "3 eV": 18, "5 eV": 9.7}, "plasmonic_quality_−ε1/ε2_at_633_nm": 0.43, "colour_CIELAB": {"L*": 82, "a*": 3, "b*": 8, "C*": 9}, "sunlight_absorbed_by_an_opaque_piece_percent": 37, "daylight_through_a_10_nm_film_percent": 21, "width_of_hyperbolic_range_eV": 0.0, "absorption_of_a_small_sphere_in_water_um2_per_um3": {"400 to 700 nm": 13, "700 to 1350 nm": 2.9}, "mean_interband_ε2_from_800_to_2500_nm": 56}, "ground_state": {"method": "r²SCAN", "program": "dft", "energy_above_hull_meV_per_atom": 0, "magnetic_order": "none"}, "notes_on_the_results": {"notes": ["The free electrons' plasma energy is 3.41 eV (3.4 across c and 3.5 along c). The mean ε₁ first rises through zero at 0.42 eV, but with an ε₂ of 85 that is too damped to count as a plasmon. The lowest zero that is sharp, or has little loss, is the plasmon at 10.42 eV.", "The mean ε₂ of the transitions between bands is already over 1 at 0.3 eV, the lowest energy that is looked at, so no onset is given. A clear window, in which it stays under 1 just above the plasmon, is looked for only where the plasmon lies under 5 eV.", "The absorption of a small sphere of it in water has no strong, clear peak between 0.5 and 5 eV, but rises to 53 μm² per μm³ by 5 eV. The sphere's plasmon needs ε₁ near −3.5 and a small ε₂.", "From 2.55 eV to 3.09 eV, ε₁ is negative for one polarisation and positive for another, and that is the widest of several such stretches. But to count as hyperbolic it has to be larger in size than ε₂ in both, and no such range is 0.05 eV wide. Within that stretch it comes nearest at 2.80 eV, where ε is 1.1 + 18i across c and −1.3 + 19i along c."]}, "run_times": {"this_property": ["r²SCAN single point with independent-particle optics (6 atoms, 8×8×8 k-mesh, 78 empty bands, k·p interpolation between the k-points): 14 min on 4 vCPUs (AMD EPYC)."]}}